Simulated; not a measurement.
{"formula": "Cs4AcU3Se8", "space_group": "R-3m", "property": "electric field gradients and quadrupole couplings", "method": {"name": "r²SCAN+rVV10", "program": "dft", "known_error": "In our tests on 74 crystals, none a known magnet or with a U, 83 quadrupole couplings lay typically 10% from the measured ones, but small ones can be far off, and in four salts with nearly degenerate d orbitals Fe's Mössbauer splittings were mostly 1.6 to 3 times too large."}, "notes": ["The gradients are for atoms at rest. Vzz is the tensor's principal value of largest size. A coupling is the size of eQVzz/h, for the isotope's tabulated quadrupole moment Q (Stone, IAEA, INDC(NDS)-0833, 2021). A site's number counts its element's sites in the structure's order.", "Spin–orbit coupling is left out, which can move the gradients at and beside U. In our tests it moved some heavy elements' by next to nothing, and Bi's in Bi₂Se₃ by over half.", "We haven't compared a gradient at Ac with measurement, so the known error doesn't cover it.", "The gradients are those of the magnetic state, whose order, uneven filling of the orbitals or slight distortion can give a site a gradient or an asymmetry that the structure's symmetry forbids. Where it makes a site's atoms differ, the largest is given. An NQR line leaves out the hyperfine field of that order, which would split it.", "The remaining notes are on the crystal's structure and ground state.", "A partly filled 5f shell has several states in r²SCAN, and a calculation can end in one that is up to 0.1 eV per atom above the lowest, with another gap and another ranking of the magnetic orders.", "The ground state's moments on uranium are the spins alone, without the orbital moments that spin–orbit coupling brings. The real moments on uranium, and their order, may be quite different, or they may vanish.", "r²SCAN puts the filled 5f levels of uranium too high and the empty ones too low, so the real gap may be much wider than r²SCAN's.", "r²SCAN+rVV10 can choose the wrong magnetic order, or give one to a crystal that really has none."], "caution": "The crystal's structure or ground state is in some doubt; see the notes after the results.", "structure": {"cell": {"a": 8.842, "c": 25.027}, "sites": [["Cs", "3a", 0, 0, 0], ["Cs", "9e", 0.5, 0, 0], ["Ac", "3b", 0, 0, 0.5], ["U", "9d", 0.5, 0, 0.5], ["Se", "6c", 0, 0, 0.2299], ["Se", "18h", 0.1612, 0.8388, 0.1019]], "relaxed_in": "r²SCAN+rVV10", "starting_structure": "a calculated one from the Alexandria database"}, "values": {"sites": {"Cs1": {"Vzz_1e21_V_per_m2": -13.0, "asymmetry": 0.0, "Vzz_axis": "along c", "isotope": "133Cs", "quadrupole_coupling_size_MHz": 1.08, "highest_NQR_line_MHz": 0.231}, "Cs2": {"Vzz_1e21_V_per_m2": -11.3, "asymmetry": 0.1, "Vzz_axis": "along c", "isotope": "133Cs", "quadrupole_coupling_size_MHz": 0.936, "highest_NQR_line_MHz": 0.2}, "Ac": {"Vzz_1e21_V_per_m2": 12.8, "asymmetry": 0.0}, "U": {"Vzz_1e21_V_per_m2": null}, "Se1": {"Vzz_1e21_V_per_m2": -0.92, "asymmetry": 0.0}, "Se2": {"Vzz_1e21_V_per_m2": -1.84, "asymmetry": 0.22}}}, "ground_state": {"method": "r²SCAN+rVV10", "program": "dft", "energy_above_hull_meV_per_atom": 9, "magnetic_order": "ferromagnetic", "kind_of_order_is_decided_in_this_method": false}, "notes_on_the_results": {"notes": ["In 10²¹ V/m², Vzz comes out as +6.19 (asymmetry 0.62) at U. That isn't given as a value, since the f shell may be partly filled, and this calculation can't be relied on for which of its orbitals are filled.", "The remaining notes are on the crystal's structure and ground state.", "The magnetic order is undecided, since the lowest states are too close to rank with confidence."]}, "run_times": {"this_property": ["r²SCAN+rVV10 single point with electric field gradients (16 atoms, 432 k-points, spin-polarised): 8.4 min on 32 vCPUs (Intel Xeon).", "r²SCAN+rVV10 single point with electric field gradients (16 atoms, 196 k-points, spin-polarised): 7.9 min on 16 vCPUs (Intel Xeon).", "Together these used 6.6 vCPU-hours."]}}